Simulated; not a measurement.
{"formula": "SnSe", "space_group": "Pnma", "property": "an insulator's quasiparticle gap, as photoemission measures it", "method": {"name": "G₀W₀, starting from the crystal as relaxed in r²SCAN+rVV10", "program": "dft", "settings": {"start": "r²SCAN"}, "as_run": ["G₀W₀ from r²SCAN, by the DFT code, on the structure that r²SCAN+rVV10 relaxed in the DFT code, with the screening's full dependence on frequency and without spin–orbit coupling or phonons."], "by_quantity": ["band gap, least direct gap: G₀W₀ from r²SCAN"], "in_general": "One step of many-body perturbation theory corrects a starting functional's band edges for screened exchange and correlation. Excitons, phonons and spin–orbit coupling, which usually lower absorption edges, are left out. Started from r²SCAN it averaged 0.1 eV above 24 simple solids' measured gaps, and started from HSE06 0.3, scattering by 0.2. From r²SCAN, shallow filled d levels left gaps too narrow, by 1.4 eV in CuCl and 0.5 in ZnO, probably partly because our basis is incomplete. The DFT code calculates the quasiparticle levels. Our own scripts extrapolate them in plane waves and k-points, interpolate the corrections onto the crystal's denser bands, and for heavy atoms may estimate spin–orbit coupling from its effect in r²SCAN."}, "notes": ["G₀W₀ from r²SCAN, by the DFT code, on the structure that r²SCAN+rVV10 relaxed in the DFT code, with the screening's full dependence on frequency and without spin–orbit coupling or phonons."], "caution": "Some of these results are doubtful; see the notes after them.", "values": {"band_gap_by_G₀W₀_from_r²SCAN_in_eV": 1.28, "least_direct_gap_by_G₀W₀_from_r²SCAN_in_eV": 1.52, "excess_of_the_least_direct_gap_over_the_band_gap_by_G₀W₀_from_r²SCAN_in_eV": 0.24}, "structure": {"cell": {"a": 11.528, "b": 4.121, "c": 4.576}, "sites": [["Sn", "4c", 0.1179, 0.25, 0.1161], ["Se", "4c", 0.3536, 0.25, 0.0145]], "relaxed_in": "r²SCAN+rVV10", "starting_structure": "a calculated one from the Materials Project"}, "notes_on_the_results": {"notes": ["Band gap by G₀W₀: 1.28 eV, indirect, from a point near k = (0, 0, 0.44) to a point near k = (0, 0.32, 0). The least direct gap is 1.52 eV, at a point near k = (0, 0.32, 0). Here k is in the reciprocal axes of the conventional cell.", "In r²SCAN without rVV10, G₀W₀'s two edge states lie 0.90 eV apart. With bare exact exchange in place of r²SCAN's exchange and correlation they would lie 4.6 eV apart, so screening takes back 3.3 eV. The quasiparticles' weights Z are 0.77 at the top and 0.79 at the bottom.", "Convergence: 64 k-points, with the screening and the empty bands cut off at 100 eV, give an unconverged 1.08 eV. Extrapolating the mesh, from 30 and 64 points, changes that by +0.04 eV. Extrapolating the basis, by runs with harder PAW files and cutoffs of up to 260 eV on a coarser mesh, and by a remainder that is fitted to higher cutoffs in small cells, changes it by +0.17 eV. An edge lies between the mesh's points, where the correction is interpolated. The numerical error is about ±0.07 eV, mostly from the basis.", "Spin–orbit coupling narrows r²SCAN's gap by 0.04 eV, and with its effect on each edge G₀W₀ would give about 1.25 eV."], "on_the_method": {"caveats": ["An edge lies between the mesh's points, where the correction is interpolated. The numerical error is about ±0.07 eV, mostly from the basis."], "uncertainty_of_the_calculation": {"band gap": "0.07 eV"}}}, "run_times": {"this_calculation": ["G₀W₀@r²SCAN quasiparticle energies with their ground state, 4 runs (8 atoms): from 2.0 min (4 k-points, 554 bands, 100 eV screening cutoff) to 14 min (30 k-points, 554 bands, 100 eV screening cutoff) on 4 vCPUs (Intel Xeon), summing to 30 min.", "G₀W₀@r²SCAN quasiparticle energies with their ground state, 2 runs (8 atoms): 13 min (64 k-points, 554 bands, 100 eV screening cutoff) and 13 min (4 k-points, 2,146 bands, 260 eV screening cutoff) on 16 vCPUs.", "r²SCAN+rVV10 single point with band energies, 2 runs (8 atoms, 48 k-points): 12 s (bands at 27 k-points) and 19 s (bands at 3 k-points) on 4 vCPUs (Intel Xeon).", "r²SCAN single point, 2 runs (8 atoms): 15 s (48 k-points) and 17 s (192 k-points) on 4 vCPUs (Intel Xeon).", "r²SCAN single point with band energies, 4 runs (8 atoms, 48 k-points): from 12 s (bands at 3 k-points) to 32 s (bands at 84 k-points) on 4 vCPUs (Intel Xeon), summing to 77 s.", "r²SCAN+SOC single point with band energies (8 atoms, 48 k-points, with a search for the band edges over many further k-points): 4.5 min on 16 vCPUs (Intel Xeon).", "Together these used 10 vCPU-hours."]}}